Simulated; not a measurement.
{"formula": "Ga2O3", "space_group": "C2/m", "property": "point defect", "of": {"defect": "Cd on Ga's site", "site": ["Ga", "4i", 0.3413, 0, 0.1855]}, "method": {"name": "HSE06 supercell at one k-point, with the atoms relaxed from where r²SCAN left them after a search in PBEsol, and corrected for its size, with r²SCAN's changes of energy in a larger supercell of 160 atoms", "program": "VASP 6.6.1, with our DFT code for the band gap and the permittivities, and pydefect 0.10.1 for the correction", "known_error": "Only two deep acceptors' levels were checked, which were 0.06 and 0.13 eV deeper than measured; those tests had no larger supercell and no relaxation in the hybrid. This method failed a later check on impurities of many sorts, though it would have passed without the cases in Ge. It missed 11 of 52 measured levels, and we allowed at most a fifth. With each missed one put at a band edge, it was off by 17% of the gap on average, and a guess of mid-gap by 24%. That leaves out 54 more, which it hadn't settled or hadn't been run for. Of the 33 in hosts other than Ge it missed 2, and was off by 9%, against that guess's 24%."}, "notes": ["Each charge's spin was chosen at a k-point that splits degenerate levels, and in PBEsol unless another came close there, so a higher one may be the true one. Only the nearest neighbours are listed, so longer bonds may be left out. An element's sites are numbered in the order in which the structure lists them.", "The remaining notes are on the crystal's structure and ground state.", "The gap in r²SCAN is typically 20 to 30% too narrow, by our tests."], "caution": "Some of these results are doubtful; see the notes after them.", "structure": {"cell": {"a": 12.255, "b": 3.039, "c": 5.808, "beta": 103.81}, "sites": [["Ga", "4i", 0.0905, 0, 0.2948], ["Ga", "4i", 0.3413, 0, 0.1855], ["O", "4i", 0.1642, 0, 0.6092], ["O", "4i", 0.1733, 0, 0.0635], ["O", "4i", 0.4963, 0, 0.7562]], "relaxed_in": "r²SCAN", "starting_structure": "a measured one from the Crystallography Open Database"}, "values": {"host_band_gap_eV": 4.21, "stable_charges": [0, -1], "further_charges_may_be_stable": true, "transition_levels": [{"charges": "0/-1", "above_valence_band_eV": null, "below_conduction_band_eV": null}]}, "ground_state": {"method": "r²SCAN", "program": "our DFT code", "energy_above_hull_meV_per_atom": 0, "magnetic_order": "none"}, "notes_on_the_results": {"notes": ["Charges from +1 to −1 were calculated, in a supercell of 80 atoms whose images lie 9.5 Å apart. There, at one mean-value k-point, away from Γ, VASP relaxed 40 defect structures with PBEsol, and then, with r²SCAN, the best at each charge that the defect held. A relaxation stops, often at its first step in the second functional, once it is predicted to gain under 4 meV more in the first or 8 meV in the second, and that gain is counted. One that runs out of steps may have up to 50 meV left. The size correction (after Kumagai and Oba) uses a static permittivity of 10.0 to 12.4 by axis. Each of two sites of Ga had its own search through the charges. The numbers here are for the site Ga2, on which the defect costs least in r²SCAN, to within 0.05 eV, at a charge of 0.", "VASP then relaxed the perfect cell and four of the defect's structures in HSE06, on the same lattice. The perfect cell's atoms moved by up to 0.01 Å, which gained 0.03 eV, and the defect's structures were given the same moves beforehand. The valence-band top is the perfect cell's highest level, moved by r²SCAN's step from its k-point to the true top. The gap of 4.21 eV is HSE06's by our DFT code on r²SCAN's structure, plus the 0.03 eV by which relaxing widened it at the cell's k-point.", "The study in r²SCAN has these doubts. At a charge of +1, but for the move of the valence-band top to HSE06's, holes are bound hardly more deeply than in the perfect crystal, if at all, and may lie on the host. So that charge isn't counted. Whether a charge more positive than 0 is stable isn't known, since that turns on an energy that this method can't give. The hybrid started only from its structures, so a level beside a charge of +1 isn't settled here either.", "A carrier that is widely spread in r²SCAN isn't shown to be localised in the hybrid. In so small a cell its exchange with itself and the size correction then make its level too deep, so that isn't settled. In our tests such acceptors came out 0.15 to 0.35 eV deeper than measured.", "A charge of +1 isn't counted, since its last carriers may belong to the host, and stay near the defect only in so small a cell. But it may be a real state of the defect.", "With r²SCAN, VASP also relaxed the states that are stable or nearly so in a larger supercell, of 160 atoms whose images lie 12.2 Å apart, and corrected them likewise. That changed their energies by −0.03 eV at +1, −0.03 eV at 0 and −0.04 eV at −1. HSE06 wasn't run in that cell, and its energies at those charges are given the same changes.", "As the Fermi level rises through the gap, the defect's charge seems to go from +1 to 0, then −1. (+1/0) isn't settled, and came out 0.56 eV above the valence-band top and 3.65 eV below the conduction-band bottom. (0/−1) isn't settled, and came out 0.95 eV above the valence-band top and 3.26 eV below the conduction-band bottom.", "Counting from the valence-band top, the study from r²SCAN's energies, in HSE06's gap of 4.18 eV on r²SCAN's structure, has (+1/−1) unsettled at 1.12 eV. Not all of that study's levels are settled.", "At a charge of −1, it has 6 O at 2.13 to 2.32 Å, where Ga had 6 O at 1.94 to 2.08 Å. At a charge of 0, with one unpaired electron and 40% of the atoms' spin on one O, it has 6 O at 2.13 to 2.25 Å, where Ga had 6 O at 1.94 to 2.08 Å. At a charge of +1, with two unpaired electrons and 67% of the atoms' spin on three O and one Cd, it has 6 O at 2.07 to 2.20 Å, where Ga had 6 O at 1.94 to 2.08 Å.", "The defect's own relaxation in HSE06 gained 0.08 eV at +1, 0.02 eV at 0 and 0.02 eV at −1. At a charge of 0 the hybrid started from a structure that may spread the hole too far in so polar a crystal, so its level may be deeper.", "The following capture's numbers are only for information, and aren't settled, since its level isn't. At a charge of 0 the defect can capture an electron from the conduction-band bottom, which frees 3.26 eV. The atoms then move, by 1.7 amu^½ Å in mass-weighted distance, and give 0.70 eV to phonons, so the emission peaks at 2.57 eV. Of that relaxation, 0.35 eV is the correction for the cell's size, mostly for the ions' polarisation beyond it. The motion and its forces are only those within the cell. By the forces that set off that motion, the phonons' mean energy is 63 meV, and so the Huang–Rhys factor is 11. That makes the band 0.49 eV wide at half its height in the cold, and 0.54 eV at 300 K. The two states' parabolas cross 2.4 eV up, which is the classical barrier to capture without light. Any error in HSE06's gap passes into these energies.", "At a charge of +1 at least one starting structure didn't settle, or rearranged the whole cell, and is left out.", "The levels on the other site are only for information, and are from r²SCAN's energies in the first supercell, counted from HSE06's valence-band top. On Ga1 it costs 0.37 eV more in mid-gap, and has (0/−1) at 1.54 eV.", "These further numbers aren't settled. Another state at a charge of 0 isn't counted, since a carrier is held only weakly or loosely, and a distortion that wasn't calculated might trap it. If it is counted, then by HSE06's own states, at +1, 0 and −1, the uncounted state at a charge of 0 misses being stable by 0.01 eV.", "HSE06 often makes so wide a gap too narrow, by a few tenths of an eV or, in the widest, by over 2 eV, so levels may lie further from one edge or both than is given, and one just inside the true gap may be missed.", "This defect has no settled list of stable charges in r²SCAN or DD-RSH-CAM, so the functionals aren't compared on those, or on whether it has donor or acceptor levels. No level has a value in two of them. These results aren't independent: each hybrid starts from r²SCAN's structures and spins and tries no other charge, and r²SCAN takes HSE06's band edges.", "Across a series of dopants on Ga's site in this crystal, r²SCAN and HSE06 agree on the trend of the levels that both give as values. Among 8 dopants, 25 pairs of those levels have the same charges and lie at least 5% of the gap apart in some functional, and both put 25 of these pairs in the same order. That leaves out any level that one of them doesn't settle, on which they may agree less. On whether a dopant can turn positive, negative, both or neither anywhere in the gap, they agree for 9 of the 10 whose stable charges both give. DD-RSH-CAM has too few of those levels to be compared."]}, "run_times": {"this_property": ["Our DFT code, r²SCAN single point (10 atoms, 96 k-points): 14 s on 4 vCPUs (Intel Xeon).", "Our DFT code, HSE06 single point with band energies (10 atoms, 72 k-points, bands at 5 k-points): 32 s on 16 vCPUs (Intel Xeon).", "Our DFT code, r²SCAN single point with band energies (10 atoms, 200 k-points, bands at 4 k-points): 5 s on 4 vCPUs (Intel Xeon).", "Our DFT code, r²SCAN DFPT Γ-point phonons, permittivity and Born charges with their ground state (10 atoms, 96 k-points, further k-points of its own for the field's response): 20 s on 16 vCPUs (Intel Xeon).", "pydefect, finite-size charge corrections, 61 runs: 2 to 3 s each on 4 vCPUs (AMD EPYC), summing to 2.2 min.", "Its runs, timed or not, include those on the perfect crystal, and the semilocal search for the defect's structures."]}}